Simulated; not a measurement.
{"material": "amorphous SiO₂/largely crystalline HfO₂ with an oxide layer of 75% La and 25% Zr", "family": "dipole layers between amorphous silica and largely crystalline hafnia", "design": {"dopant": "La", "codopant": "Zr", "share": 25}, "added_cations_1e14_per_cm2": {"La": 5.44, "Zr": 1.81}, "method": "Learned potentials made this structure. NEP89 quenched the two films, and PET-MAD relaxed them, and then, with every mass set to 25 u, melted the middle of the stack at 5000 K, held it at 3200 K for 4.5 ps, cooled it to 1400 K in 9 ps and then to 100 K, and relaxed it. r²SCAN at 500 eV (PAW, Γ point, dipole correction) then relaxed it for up to 12 steps, towards 0.12 eV/Å. Atoms tagged 0 stayed where the potentials put them, and those tagged 2 moved as one body. The undoped stacks' and crystalline oxides' values were calculated beforehand in the DFT code, with the same PAW files. A threshold shift is the vacuum step of a blank, which is the same stack with a layer of HfO₂, less this stack's.", "check_against_measurements": "This method missed its check: for six elements, differences between mean shifts were 0.32 V off, where 0.25 was allowed and predicting no change gives 0.44. That supports a large change's direction, and not its size. The other quantities are unchecked. No measured shift was compared for Zr.", "limits": "There is no silicon channel, gate metal or fixed charge, and the layer was put at the interface by hand. The potentials have no explicit long-range electrostatics. PET-MAD's energies favour large dipoles more than r²SCAN's do, so it probably exaggerates differences between layers. The slab's free faces can set its gap. The melt's height is fixed by an assumed volume for each oxide, which the added thickness mostly repeats.", "note": "This is one small glass. Its step scatters from glass to glass by 0.6 to 1.2 V, depending on the layer, so only the mean of many is a prediction. A state's shares are as the DFT code divides it among the atoms, and another division would give other shares.", "zero_of_the_shifts": "The blank only adds HfO₂ to HfO₂, which should shift nothing, yet its vacuum step lies 0.26 ± 0.05 V from that of the stack with no layer, for an unknown cause. So the zero of these shifts is unsure by about that much, and those from the blank were mostly more negative than the measured ones.", "threshold_shift_of_all_cells_V": {"mean": -0.582, "standard_error": 0.071, "cells": 128, "mean_from_the_stack_with_no_layer": -0.317}, "r2SCAN": {"vacuum_step_hafnia_less_silica_eV": 0.532, "slab_gap_eV": 3.528, "highest_filled_state_shares": {"O": 0.95, "Si": 0.0, "Hf": 0.04, "La": 0.0, "Zr": 0.0}, "lowest_empty_state_shares": {"O": 0.65, "Si": 0.33, "Hf": 0.0, "La": 0.01, "Zr": 0.0}, "threshold_shift_V": -2.14, "largest_force_left_eV_per_angstrom": 0.104, "dopants": {"La": {"effective_coordination_number": 4.86, "oxygen_bond_angstrom": 2.382, "share_of_its_oxygens_on_Si": 0.12, "share_of_its_oxygens_on_Hf": 0.67}, "Zr": {"effective_coordination_number": 5.12, "oxygen_bond_angstrom": 2.085, "share_of_its_oxygens_on_Si": 0.33, "share_of_its_oxygens_on_Hf": 0.33}}, "Si_O_Si_bridges": 46, "oxygens_on_one_Si": 4, "O_O_bonds": 0}, "structure_from_the_learned_potentials": {"cell_angstrom": [10.5, 10.5, 29.0], "elements": "O O O Si O Si O Si O O O Si Si O Si O Si O O Si O O O Si Si O O O Si Si O Si O Si O Si O Si O Si O O Si O Si O O O O Si O O O O O O O O O O Si O Si O Si O O O O O Si O Hf Hf O Hf O O O O O O Hf O Hf Hf O Hf O Hf O O O O O Hf Hf Hf O O Hf O Hf O O O O Hf Hf O O O Hf O O O Hf O O Hf O O O Hf O O O O O O Hf O Hf O O O Hf O O Hf O O Hf O O O O O O O La La O La O O Zr O Zr La La O La O O", "tags": "111010011010001111101001000000111001010101100100101101010011110010001110222112122122121111221112111212121121212122121122212221212111212212121221111111111111111111111", "positions_angstrom": [[2.484, 5.878, 9.698], [4.582, 0.042, 9.596], [1.93, 9.711, 10.043], [3.048, 6.274, 8.274], [5.887, 6.041, 9.71], [3.704, 4.766, 5.809], [3.866, 1.414, 7.32], [1.827, 9.227, 11.609], [8.357, 8.354, 11.641], [5.513, 8.206, 5.194], [6.572, 6.406, 12.2], [8.765, 9.824, 6.127], [5.03, 0.634, 8.136], [2.208, 0.648, 5.371], [9.454, 9.504, 11.289], [2.808, 9.85, 12.673], [5.675, 7.364, 8.786], [6.475, 0.682, 10.979], [8.514, 1.63, 9.627], [8.962, 6.721, 6.318], [1.69, 7.604, 11.576], [8.94, 5.704, 7.598], [10.147, 10.12, 5.283], [2.64, 6.424, 11.194], [7.987, 1.631, 8.114], [7.657, 6.452, 5.348], [0.04, 3.918, 8.755], [5.44, 9.821, 7.245], [5.764, 9.775, 5.638], [8.961, 4.293, 8.395], [2.748, 2.729, 12.571], [5.717, 9.815, 10.544], [0.772, 1.359, 9.067], [3.611, 1.467, 5.719], [2.461, 5.691, 5.206], [5.403, 5.808, 11.23], [8.666, 0.412, 7.317], [7.889, 1.403, 11.103], [1.766, 6.825, 7.453], [0.8, 10.227, 8.977], [6.324, 6.992, 7.392], [8.457, 4.488, 9.962], [3.201, 3.671, 11.391], [6.371, 1.542, 8.187], [6.106, 6.777, 5.786], [8.86, 0.396, 11.869], [8.414, 3.063, 7.465], [5.112, 5.533, 5.383], [9.924, 9.593, 9.71], [1.471, 6.856, 5.844], [6.31, 8.656, 9.55], [9.547, 4.688, 12.665], [4.819, 0.511, 5.043], [2.332, 5.029, 11.949], [8.879, 8.308, 6.723], [4.742, 4.282, 11.29], [3.632, 4.993, 7.43], [3.628, 3.132, 5.397], [0.302, 9.487, 12.201], [0.02, 3.036, 11.116], [6.996, 7.984, 12.527], [7.126, 8.288, 14.087], [1.202, 9.896, 5.789], [1.726, 8.403, 5.31], [9.053, 3.882, 11.381], [1.096, 9.805, 7.394], [4.09, 7.516, 8.473], [7.354, 10.024, 5.31], [7.887, 2.824, 11.841], [2.435, 3.204, 10.002], [0.86, 2.86, 9.676], [10.402, 6.494, 5.576], [4.138, 9.334, 23.523], [9.394, 9.329, 23.535], [5.284, 0.581, 23.957], [3.08, 9.31, 19.818], [4.49, 9.263, 18.212], [0.358, 2.329, 22.139], [0.844, 2.47, 14.533], [5.61, 5.833, 22.138], [5.28, 4.084, 23.953], [1.66, 5.938, 18.33], [4.134, 5.83, 23.523], [8.14, 2.329, 21.952], [5.665, 0.476, 18.407], [1.476, 0.581, 22.421], [9.483, 3.974, 20.037], [0.322, 7.612, 18.453], [6.966, 2.199, 18.246], [8.23, 5.741, 19.77], [0.361, 9.331, 22.14], [8.136, 5.833, 21.952], [1.752, 0.542, 20.252], [9.425, 7.562, 19.9], [4.283, 0.576, 20.006], [1.47, 7.58, 22.417], [8.162, 1.828, 16.528], [3.232, 2.312, 19.825], [6.955, 7.559, 20.342], [2.844, 0.586, 23.896], [0.49, 0.522, 18.58], [0.038, 7.575, 23.951], [3.094, 5.876, 19.809], [5.28, 7.581, 23.954], [3.175, 1.005, 15.155], [6.924, 0.511, 20.193], [8.098, 0.581, 23.914], [5.647, 7.601, 18.75], [4.135, 2.33, 23.525], [3.634, 4.096, 16.138], [2.883, 5.827, 21.934], [1.645, 9.221, 18.379], [1.472, 4.079, 22.418], [2.889, 9.342, 21.936], [4.254, 7.581, 20.205], [5.616, 9.334, 22.144], [8.278, 2.326, 19.846], [7.855, 3.616, 15.889], [2.841, 4.082, 23.892], [9.392, 2.327, 23.535], [0.355, 5.828, 22.135], [7.003, 4.088, 20.258], [8.095, 7.582, 23.909], [6.726, 4.082, 22.434], [0.037, 4.078, 23.953], [1.1, 0.778, 16.694], [2.888, 2.329, 21.935], [4.214, 1.949, 17.854], [2.841, 7.583, 23.886], [9.477, 0.602, 20.084], [8.356, 9.36, 19.853], [0.803, 4.005, 16.682], [9.39, 5.827, 23.534], [7.024, 9.157, 18.276], [8.094, 4.08, 23.908], [8.144, 9.339, 21.953], [0.482, 4.13, 18.677], [0.042, 0.578, 23.956], [1.712, 7.567, 20.289], [6.73, 0.582, 22.438], [9.611, 5.64, 18.175], [5.614, 2.331, 22.145], [6.725, 7.582, 22.435], [1.085, 5.386, 14.401], [5.736, 9.009, 11.986], [6.572, 0.452, 16.398], [3.522, 8.122, 15.156], [9.619, 9.46, 18.157], [9.162, 0.423, 15.432], [9.539, 2.171, 18.062], [0.989, 0.198, 14.54], [2.626, 6.237, 16.04], [4.189, 4.087, 19.631], [8.276, 9.015, 16.154], [1.749, 4.185, 20.311], [4.159, 6.816, 11.534], [0.98, 3.861, 13.216], [10.37, 7.478, 16.416], [2.455, 2.433, 16.41], [9.591, 5.244, 15.755], [5.512, 4.138, 17.656], [1.724, 2.405, 18.486], [4.54, 9.804, 14.453], [4.28, 6.246, 18.0], [6.96, 6.094, 18.168]]}, "structure_after_r2SCAN": {"cell_angstrom": [10.5, 10.5, 29.0], "elements": "O O O Si O Si O Si O O O Si Si O Si O Si O O Si O O O Si Si O O O Si Si O Si O Si O Si O Si O Si O O Si O Si O O O O Si O O O O O O O O O O Si O Si O Si O O O O O Si O Hf Hf O Hf O O O O O O Hf O Hf Hf O Hf O Hf O O O O O Hf Hf Hf O O Hf O Hf O O O O Hf Hf O O O Hf O O O Hf O O Hf O O O Hf O O O O O O Hf O Hf O O O Hf O O Hf O O Hf O O O O O O O La La O La O O Zr O Zr La La O La O O", "tags": "111010011010001111101001000000111001010101100100101101010011110010001110222112122122121111221112111212121121212122121122212221212111212212121221111111111111111111111", "positions_angstrom": [[2.491, 5.795, 9.668], [4.557, 0.021, 9.574], [1.853, 9.668, 10.055], [3.048, 6.274, 8.274], [5.801, 5.978, 9.681], [3.704, 4.766, 5.809], [3.866, 1.414, 7.32], [1.725, 9.108, 11.6], [8.23, 8.315, 11.58], [5.513, 8.206, 5.194], [6.511, 6.318, 12.135], [8.765, 9.824, 6.127], [5.03, 0.634, 8.136], [2.208, 0.648, 5.371], [9.36, 9.429, 11.235], [2.684, 9.672, 12.698], [5.665, 7.328, 8.792], [6.469, 0.604, 10.953], [8.499, 1.605, 9.625], [8.962, 6.721, 6.318], [1.583, 7.49, 11.478], [8.94, 5.704, 7.598], [10.147, 10.12, 5.283], [2.569, 6.319, 11.18], [7.987, 1.631, 8.114], [7.657, 6.452, 5.348], [0.04, 3.918, 8.755], [5.44, 9.821, 7.245], [5.764, 9.775, 5.638], [8.961, 4.293, 8.395], [2.698, 2.651, 12.605], [5.676, 9.765, 10.522], [0.712, 1.329, 9.041], [3.611, 1.467, 5.719], [2.461, 5.691, 5.206], [5.32, 5.722, 11.206], [8.666, 0.412, 7.317], [7.861, 1.354, 11.092], [1.766, 6.825, 7.453], [0.748, 10.198, 8.979], [6.324, 6.992, 7.392], [8.421, 4.47, 9.942], [3.132, 3.591, 11.421], [6.371, 1.542, 8.187], [6.106, 6.777, 5.786], [8.849, 0.349, 11.844], [8.414, 3.063, 7.465], [5.112, 5.533, 5.383], [9.85, 9.559, 9.661], [1.471, 6.856, 5.844], [6.303, 8.629, 9.518], [9.462, 4.641, 12.649], [4.819, 0.511, 5.043], [2.23, 4.939, 11.934], [8.879, 8.308, 6.723], [4.671, 4.2, 11.283], [3.632, 4.993, 7.43], [3.628, 3.132, 5.397], [0.183, 9.319, 12.155], [-0.062, 2.981, 11.092], [6.876, 7.907, 12.466], [6.97, 8.135, 14.027], [1.202, 9.896, 5.789], [1.726, 8.403, 5.31], [8.982, 3.844, 11.366], [1.096, 9.805, 7.394], [4.09, 7.516, 8.473], [7.354, 10.024, 5.31], [7.818, 2.778, 11.814], [2.383, 3.117, 10.022], [0.811, 2.819, 9.678], [10.402, 6.494, 5.576], [3.621, 8.979, 23.515], [8.877, 8.974, 23.527], [4.767, 0.226, 23.949], [2.588, 8.962, 19.818], [4.011, 8.923, 18.229], [-0.159, 1.974, 22.131], [0.497, 2.227, 14.375], [5.093, 5.478, 22.13], [4.763, 3.728, 23.944], [1.199, 5.586, 18.3], [3.617, 5.475, 23.514], [7.623, 1.974, 21.944], [5.181, 0.128, 18.426], [0.958, 0.226, 22.413], [8.998, 3.62, 20.024], [-0.149, 7.25, 18.469], [6.498, 1.825, 18.222], [7.756, 5.394, 19.76], [-0.156, 8.976, 22.132], [7.618, 5.477, 21.944], [1.258, 0.185, 20.241], [8.932, 7.206, 19.892], [3.798, 0.228, 20.009], [0.953, 7.224, 22.409], [7.691, 1.493, 16.513], [2.739, 1.957, 19.853], [6.464, 7.22, 20.337], [2.327, 0.23, 23.888], [0.013, 0.179, 18.569], [-0.48, 7.22, 23.942], [2.599, 5.526, 19.819], [4.763, 7.226, 23.946], [2.751, 0.709, 15.204], [6.431, 0.163, 20.187], [7.581, 0.226, 23.906], [5.171, 7.271, 18.768], [3.618, 1.975, 23.517], [3.233, 3.78, 16.174], [2.366, 5.472, 21.926], [1.18, 8.872, 18.35], [0.954, 3.724, 22.41], [2.372, 8.987, 21.927], [3.756, 7.24, 20.213], [5.098, 8.979, 22.136], [7.798, 1.974, 19.841], [7.495, 3.273, 15.842], [2.324, 3.727, 23.883], [8.875, 1.971, 23.527], [-0.162, 5.473, 22.127], [6.504, 3.74, 20.204], [7.578, 7.226, 23.9], [6.209, 3.726, 22.426], [-0.48, 3.723, 23.945], [0.643, 0.492, 16.682], [2.371, 1.974, 21.926], [3.736, 1.616, 17.872], [2.324, 7.228, 23.878], [8.997, 0.26, 20.083], [7.874, 9.018, 19.862], [0.362, 3.607, 16.664], [8.872, 5.472, 23.526], [6.553, 8.831, 18.267], [7.577, 3.725, 23.9], [7.627, 8.984, 21.944], [-0.0, 3.772, 18.663], [-0.476, 0.223, 23.947], [1.199, 7.214, 20.263], [6.213, 0.227, 22.43], [9.155, 5.295, 18.162], [5.097, 1.976, 22.136], [6.208, 7.227, 22.427], [0.904, 5.146, 14.457], [5.628, 8.926, 11.927], [6.057, 0.112, 16.338], [3.479, 7.774, 15.22], [9.163, 9.106, 18.183], [8.721, 0.105, 15.442], [9.066, 1.817, 18.053], [0.544, -0.031, 14.547], [2.373, 6.001, 16.096], [3.686, 3.735, 19.667], [7.872, 8.649, 16.193], [1.237, 3.85, 20.301], [4.08, 6.723, 11.537], [0.872, 3.696, 13.215], [9.874, 7.163, 16.402], [2.078, 2.124, 16.481], [9.27, 4.902, 15.708], [5.08, 3.801, 17.76], [1.245, 2.055, 18.51], [4.298, 9.638, 14.596], [3.829, 5.888, 18.053], [6.5, 5.776, 18.165]]}, "run_times": ["melt and quench of 2 cells with the learned potential PET-MAD, 64 runs (165 atoms): 2,070 to 5,464 s each on 4 vCPUs (AMD EPYC, Intel Xeon).", "r²SCAN relaxation, 128 runs (165 atoms): 116 to 907 s each on 16 vCPUs (AMD EPYC, Intel Xeon).", "HSE06 single point, 4 runs (165 atoms): 551 to 879 s each on 16 vCPUs (AMD EPYC, Intel Xeon)."]}